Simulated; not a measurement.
{"formula": "UFeGa", "space_group": "P-62m", "property": "magnetic ground state among collinear orders", "method": {"name": "r²SCAN", "program": "dft", "known_error": "On compounds of Ce, Yb and the actinides in our tests, it told rightly whether a magnet has a net moment or is an antiferromagnet in 29 of 41, and gave moments to 30 of 43 that have no magnetic order."}, "notes": ["The moments are spins alone, and a site's is that within a sphere whose radius is about 0.4 of its atom's shortest bond.", "A label such as Fe1 counts that element's sites, in the structure's order.", "The values with spin–orbit coupling rest on a further run, with no atom moved and the spins started along c. All the others leave it out.", "The polarisation is averaged over about 0.1 eV.", "Moments that are too large can reverse the polarisation's sign, as they do in iron.", "A real form can lie above another if it is made at high pressure or temperature. DFT can also misrank two forms, as r²SCAN puts rutile above anatase, and hcp Co above bcc.", "r²SCAN puts the magnetic metals Cr, Fe and Co too low in energy beside many of their compounds, so one that has been made can seem unstable, most of all where that element is among its competing phases.", "A partly filled 5f shell has several states in r²SCAN, and a calculation can end in one that is up to 0.1 eV per atom above the lowest, with another gap and another ranking of the magnetic orders. In our tests, r²SCAN's volumes for metals with moments on uranium ran from 4% too small to 7% too large.", "The moments on uranium are the spins alone, without the orbital moment, which opposes the spin and is usually as large or larger. The real moments on uranium, and their order, may be quite different, and in many such metals they vanish.", "In our tests r²SCAN made most magnetic metals' net moments too large, a few by over half. A weak moment can be several times too large, and even a large one may not be real.", "DFT can miss strong correlation in the 5f bands of uranium, so the real states at the Fermi level may be quite different."], "caution": "Some of these results are doubtful; see the notes after them.", "values": {"magnetic_order": "ferrimagnetic", "kind_of_order_is_decided_in_this_method": true, "net_moment_μB_per_formula_unit": 0.61, "magnetisation_T": 0.14, "site_moments_μB": {"U": [2.12, 2.09], "Fe1": -2.14, "Fe2": -2.17}, "spin_polarisation_at_fermi_level_percent": 46, "with_spin_orbit": {"sizes_of_spin_moments_μB": {"U": 1.93, "Fe": 2.12}, "net_spin_moment_μB_per_formula_unit": 0.44}, "without_it_on_the_same_k_points": {"sizes_of_spin_moments_μB": {"U": 2.11, "Fe": 2.17}, "net_spin_moment_μB_per_formula_unit": 0.59}, "list_of_orders": [{"order": "the ground state's order (spins opposed in all of the Fe1–U pairs at 2.82 Å, all of the Fe2–U pairs at 2.84 Å and none of the U–U pairs at 3.38 Å)", "energy_meV_per_magnetic_atom": -1.5}, {"order": "spins opposed in none of the Fe1–U pairs at 2.82 Å, all of the Fe2–U pairs at 2.84 Å and none of the U–U pairs at 3.38 Å", "energy_meV_per_magnetic_atom": 43}, {"order": "spins opposed in all of the Fe1–U pairs at 2.82 Å, half of the Fe2–U pairs at 2.84 Å and 2/3 of the U–U pairs at 3.38 Å", "energy_meV_per_magnetic_atom": 76}]}, "structure": {"cell": {"a": 6.574, "c": 4.136}, "sites": [["U", "3f", 0.4301, 0, 0], ["Fe", "1a", 0, 0, 0], ["Fe", "2d", "1/3", "2/3", 0.5], ["Ga", "3g", 0.7661, 0, 0.5]], "relaxed_in": "r²SCAN", "starting_structure": "a calculated one from the Materials Project"}, "ground_state": {"method": "r²SCAN", "program": "dft", "energy_above_hull_meV_per_atom": 132}, "notes_on_the_results": {"notes": ["By their coarse meshes of k-points, the list's energies can be several meV off.", "The crystal lies 132 meV per atom above another structure of this formula, one from Alexandria in space group C2/m.", "Spins are opposed in all of the Fe1–U pairs at 2.83 Å and in all of the Fe2–U pairs at 2.84 Å.", "This is the lowest state found from 22 collinear starts. The list's distances and energies, per U or Fe atom, are from rougher runs with fewer k-points, on the structure relaxed from parallel spins. With the two compared states relaxed and with the full k-points, none of them lies lower. Some spins of a parallel start turned over by themselves, so there is no relaxed parallel state to compare with. The list leaves out further states, from +78 up.", "In its magnetic order, a distortion strains the crystal by up to 0.5% and shifts atoms by up to 0.06 Å, which is averaged out in the structure that is given."]}}